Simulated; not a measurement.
{"fragment": "cyclo[CH2CHCHCHCH2CHCHCH]", "formula": "C8H10", "face": "PtSi(011)", "about": "Part of a network of reactions for the thermal atomic layer deposition of PtSi on itself. The slab was cut from the crystal at rev-vdW-DF2's lattice (a = 5.657, b = 3.626, c = 5.967 Å), and is 8.2 Å thick, with its lowest 50% of atoms held and Si outermost. In rev-vdW-DF2 it had the lowest surface energy of 37 endings of 9 low-index faces that aren't polar, each in its smallest cell, at chemical potentials midway between those of the film's equilibria with its two neighbouring solids. In rev-vdW-DF2's tests of this slab with Cl, CO and an adatom, a finer k-mesh than the energies' moved an energy of adsorption by up to 0.02 eV (1.4%), and more held layers by 0.11 eV (9.7%), where the percentages are of those energies' mean size.", "method": "Plane-wave PAW DFT. rev-vdW-DF2 made the structures and vibrations, from starts that learned potentials proposed, and r²SCAN+rVV10, optB88-vdW and RPBE are single points on those structures. optB88-vdW is close kin to rev-vdW-DF2, so their agreement shows little, and RPBE has no dispersion, so it binds large fragments too weakly. A star marks what is adsorbed. Each fragment is alone in its cell on a clean face, where a film that grows is crowded and rough. Energies are electronic, with no zero-point energy unless they say so. The slab is Pt48Si48, with its lowest 48 atoms held, in a cell of 1.58 nm² by 25 Å, with a dipole correction. Its k-mesh is 2×2 shifted for structures and 2×2 shifted for energies, which are extrapolated from a Gaussian smearing of 0.2 eV. Each energy had a search for lower electronic states. rev-vdW-DF2's also tested for a magnet, and the other methods have spin only where it found one. Free molecules and solids were relaxed in rev-vdW-DF2 too, in cells and meshes of their own, and each method has one cutoff for them and the slab. Atoms count as bonded within 1.22 times the sum of their covalent radii plus 0.1 Å, and hollows of different stacking aren't told apart. Wavenumbers are with the slab held still, so by the reduced mass the stretch of a bond to one of its atoms is too low, by up to about half where that atom is much the lighter.", "search": "The learned potential PET-MAD relaxed 112 starts, which were made by docking it at random sites. It then tried 96 changes to the lowest. Another learned potential relaxed 144 more starts. DFT relaxed 5 of the proposed structures.", "known_errors": ["Against 9 binding energies of H, O and small molecules on Ru, Rh and Ir, derived from measurements, the mean absolute error was 0.33 eV (29% of the mean size) in rev-vdW-DF2, 0.49 (43%) in r²SCAN+rVV10, 0.33 (29%) in optB88-vdW and 0.29 (25%) in RPBE. In rev-vdW-DF2, all of them were too strong. RPBE's error is mostly that of NH₃ and two alkanes, which it binds too weakly or not at all. In rev-vdW-DF2, 7 differences between them of over 0.2 eV (0.61 on average) were 25% off, and 100% had the right sign. So rev-vdW-DF2 missed our pass mark (0.2 eV and 25%, with differences under 50% off and 85% right in sign). Trends between faces are barely tested. No measured case had a halogen, a precursor or a large ligand, or was on Mo or a compound.", "A random 75 early fragments were searched again, about three times as hard and from another seed. In rev-vdW-DF2 that found a state over 0.1 eV lower (3% of a mean formation energy) in 6 of them, by at most 0.8 eV. The larger ones among them had had about 50 to 65 starts on PET-MAD, where later ones have 112."], "first_starts_that_became_something_else_on_PET-MAD": {"[CH]1[CH][CH]2[CH2][CH][CH]2[CH][CH2]1*": 4, "[CH]1[CH][CH]2[CH2][CH][CH][CH]2[CH2]1*": 3, "[CH]1[CH][CH]2[CH2][CH]2[CH][CH][CH2]1*": 2, "cyclo[CCH2CH2CHCHCHCH2CH]*": 1}, "formation_energy_eV": {"reaction": "8 CH4(g) → cyclo[CH2CHCHCHCH2CHCHCH]* + 11 H2(g)", "rev-vdW-DF2": 6.82, "r²SCAN+rVV10": 7.52, "optB88-vdW": 6.73, "RPBE": 9.33, "range": "2.60 eV, 34% of their mean size (0.79 eV without RPBE)", "signs": "agree"}, "in_rev-vdW-DF2": {"bonded": "C to 1 Si (×2)", "bonds_to_the_slab_Å": {"C3–Si(s)": [1.93], "C12–Si(s)": [1.94]}, "own_bonds_Å": {"C1–C3": 1.49, "C3–C5": 1.55, "C5–C8": 1.51, "C8–C10": 1.34, "C10–C12": 1.49, "C12–C14": 1.54, "C1–C17": 1.36, "C14–C17": 1.51}, "bader_charge_e": -1.06, "bader_charges_e": {"C1": -0.07, "C3": -0.59, "C5": 0.05, "C8": -0.04, "C10": -0.05, "C12": -0.58, "C14": 0.04, "C17": -0.06}, "work_function_eV": {"clean": 5.07, "with_it": 4.49}, "largest_move_of_a_slab_atom_Å": 0.12, "poses_and_their_eV_above_it_on_the_structures_mesh": [["C to 1 Si (×2)", 0.0], ["C to 1 Si (×2)", 0.23], ["C to 1 Si (×2)", 0.3], ["C to 1 Si (×2)", 0.34]], "structure_Å": "C1 0.00 0.00 1.68; H2 1.03 -0.19 1.35; C3 -0.33 1.45 1.82; H4 0.61 1.98 2.04; C5 -1.38 1.87 2.87; H6 -1.21 1.26 3.78; H7 -1.12 2.90 3.17; C8 -2.84 1.87 2.50; H9 -3.32 2.85 2.57; C10 -3.64 0.87 2.10; H11 -4.67 1.15 1.87; C12 -3.36 -0.57 1.82; H13 -4.26 -1.14 2.10; C14 -2.14 -1.26 2.48; H15 -2.36 -2.34 2.49; H16 -2.10 -0.95 3.54; C17 -0.77 -1.11 1.87; H18 -0.25 -2.06 1.69; Si(s) -0.71 1.89 -0.03; Si(s) -3.22 -0.76 -0.10"}, "run_times": ["a search for a fragment's poses with the learned potential PET-MAD (114 atoms): 1,275 s on 16 vCPUs (Intel Xeon).", "relaxations with a learned potential, and not DFT (114 atoms): 30 s on one shared H100.", "rev-vdW-DF2 relaxation of a slab, 6 runs (96 to 114 atoms): 43 to 829 s each on 16 vCPUs (AMD EPYC, Intel Xeon).", "rev-vdW-DF2 single point on a slab, with a search for lower electronic states, 3 runs (96 to 114 atoms): 25 to 1,019 s each on 16 vCPUs (AMD EPYC, Intel Xeon).", "r²SCAN+rVV10 single point on a slab, with a search for lower electronic states, 2 runs (96 to 114 atoms): 137 to 497 s each on 16 vCPUs (AMD EPYC, Intel Xeon).", "optB88-vdW single point on a slab, with a search for lower electronic states, 2 runs (96 to 114 atoms): 42 to 114 s each on 16 vCPUs (AMD EPYC).", "RPBE single point on a slab, with a search for lower electronic states, 2 runs (96 to 114 atoms): 25 to 66 s each on 16 vCPUs (AMD EPYC, Intel Xeon).", "rev-vdW-DF2 force constants of an adsorbate by finite differences in the DFT code, 3 runs (114 atoms): 815 to 2,746 s each on 16 vCPUs (AMD EPYC, Intel Xeon)."]}